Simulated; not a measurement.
{"formula": "LaB6", "space_group": "Pm-3m", "property": "relaxed structure and ground state", "method": {"name": "PBE0", "program": "dft", "in_general": "The crystal is relaxed with density functional theory in a plane-wave PAW code, using PBE0, a hybrid functional with a quarter of exact exchange, with spin. DFT starts from a learned potential's guess (PET-MAD or PET-OMat) where that lies near the starting structure, and from the starting structure too where the guess goes far. A few collinear magnetic orders are tried wherever a moment survives, and the relaxation keeps the starting symmetry unless such an order lowers it. All this is at 0 K, for perfectly ordered crystals, without zero-point energy, spin–orbit coupling, a Hubbard U or long-range dispersion forces. Here r²SCAN relaxes each crystal first and searches its magnetic orders. PBE0 then relaxes it again on a coarser k-mesh, and its energy is corrected to the usual mesh by the change that r²SCAN shows between the two. In HSE06, where we tested it, that leaves an error of about 2 meV per atom in an insulator, and up to 20 in a metal. Where both functionals give a crystal no moments and a gap of over 0.15 eV, and r²SCAN shows that the coarser mesh displaces its structure, that is corrected in the same way."}, "notes": ["PBE0 began from r²SCAN's result, and ran on a coarser k-mesh. Its energy is corrected to the usual mesh by the change that r²SCAN shows between the two, which in a metal leaves it uncertain by 5 to 20 meV per atom."], "values": {"volume_Å3_per_atom": 10.13, "density_g_per_cm3": 4.77, "formation_energy_eV_per_atom": -0.597, "band_gap_eV": 0.0, "magnetic_order": "none"}, "structure": {"cell": {"a": 4.139}, "sites": [["La", "1a", 0, 0, 0], ["B", "6f", 0.2005, 0.5, 0.5]], "relaxed_in": "PBE0", "starting_structure": "a measured one from the Crystallography Open Database", "before_relaxation": {"space_group": "Pm-3m", "cell": {"a": 4.157}, "sites": [["La", "1a", 0, 0, 0], ["B", "6f", 0.1985, 0.5, 0.5]]}}, "measured": ["Measured at an unlisted temperature: a = 4.157 Å (source paper unknown; COD 2104747). The relaxed volume is 1.3% smaller. In the measured cell, the relaxed fractional coordinates put every atom within 0.01 Å of its measured place."], "notes_on_the_results": {"notes": ["Relaxed LaB₆: space group Pm-3m, 7 atoms in the primitive cell, 10.13 Å³ per atom, 4.77 g/cm³", "Neighbours: La has 24 B at 3.04 Å. B has 5 B (1 at 1.66 and 4 at 1.75 Å) and 4 La at 3.04 Å.", "Formation energy: −0.597 eV per atom, from double hcp La (space group P6_3/mmc) and α-rhombohedral B (space group R-3m).", "Magnetism: no moments.", "r²SCAN had relaxed the crystal to 10.23 Å³ per atom.", "Band gap (PBE0): none, so it is a metal."]}, "run_times": {"this_calculation": ["r²SCAN single point, 6 runs (7 atoms): from 1 s (500 k-points, light settings) to 4 s (128 k-points, spin-polarised) on 4 vCPUs (AMD EPYC), summing to 14 s.", "r²SCAN relaxation (7 atoms, 500 k-points, 5 steps): 7 s on 4 vCPUs (AMD EPYC).", "PBE0 relaxation (7 atoms, 256 k-points, 4 steps): 28 s on 16 vCPUs (AMD EPYC).", "Together these used 8.9 vCPU-minutes."]}}